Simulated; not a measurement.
{"formula": "CuInTe2", "space_group": "I-42d", "property": "relaxed structure and ground state", "method": {"name": "vdW-DF3-opt2", "program": "VASP 6.6.1", "in_general": "The crystal is relaxed with density functional theory in VASP, a plane-wave PAW code, using vdW-DF3-opt2, a nonlocal van der Waals functional, with spin. DFT starts from a learned potential's guess (PET-MAD or PET-OMat) where that lies near the starting structure, and from the starting structure too where the guess goes far. A few collinear magnetic orders are tried wherever a moment survives, and the relaxation keeps the starting symmetry unless such an order lowers it. All this is at 0 K, for perfectly ordered crystals, without zero-point energy, spin–orbit coupling or a Hubbard U. VASP gives the energies, forces and stresses, and our own optimiser moves the atoms and the cell, with the stress corrected for the finite cutoff."}, "values": {"volume_Å3_per_atom": 30.48, "density_g_per_cm3": 5.91, "formation_energy_eV_per_atom": -0.219, "band_gap_eV": 0.0, "magnetic_order": "none"}, "structure": {"cell": {"a": 6.24, "c": 12.525}, "sites": [["Cu", "4a", 0, 0, 0], ["In", "4b", 0, 0, 0.5], ["Te", "8d", 0.214, 0.25, 0.125]], "relaxed_in": "vdW-DF3-opt2", "starting_structure": "a measured one from the Crystallography Open Database", "before_relaxation": {"space_group": "I-42d", "cell": {"a": 6.167, "c": 12.34}, "sites": [["Cu", "4a", 0, 0, 0], ["In", "4b", 0, 0, 0.5], ["Te", "8d", 0.225, 0.25, 0.125]]}}, "measured": ["Measured at an unlisted temperature: a = 6.167 Å and c = 12.340 Å (Hahn et al., Zeitschrift für anorganische und allgemeine Chemie 271, 153, 1953; COD 1542207). The relaxed volume is 3.9% larger. In the measured cell, the relaxed fractional coordinates put every atom within 0.07 Å of its measured place."], "notes_on_the_results": {"notes": ["Relaxed CuInTe₂: space group I-42d, 8 atoms in the primitive cell, 30.48 Å³ per atom, 5.91 g/cm³", "Neighbours: Cu has 4 Te at 2.58 Å [CuTe₄ tetrahedron, angles 105 to 112°]. In has 4 Te at 2.84 Å [InTe₄ tetrahedron]. Te has 2 Cu at 2.58 Å (118° apart) and 2 In at 2.84 Å.", "Formation energy: −0.219 eV per atom, from fcc Cu (space group Fm-3m), tetragonal In (space group I4/mmm) and trigonal Te (space group P3_121).", "Magnetism: no moments. No lower state came from starting with parallel spins.", "Band gap (vdW-DF3-opt2): none, or under 0.05 eV, as the valence and conduction bands touch or nearly do. The density of states at the Fermi level, averaged over about 0.1 eV, is under 0.02 per eV per atom."]}, "run_times": {"this_calculation": ["VASP, vdW-DF3-opt2 single point, 4 runs (8 atoms): from 33 s (5×5×5 k-mesh, light settings) to 61 s (5×5×5 k-mesh, spin-polarised, light settings) on 16 vCPUs, summing to 3.1 min.", "The learned potential PET-OMat, finite-difference Hessian to precondition DFT's relaxation (8 atoms): 10 s on 4 vCPUs (AMD EPYC).", "VASP, vdW-DF3-opt2 relaxation (8 atoms, 75 k-points, 3 steps): 5.0 min on 16 vCPUs (AMD EPYC).", "VASP, vdW-DF3-opt2 single point with band energies (8 atoms, 200 k-points, bands at 218 k-points): 4.1 min on 16 vCPUs (AMD EPYC).", "Together these used 3.3 vCPU-hours."]}}